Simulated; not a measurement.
{"formula": "Cu2PdSi", "space_group": "I-4m2", "property": "plasma frequency and Fermi velocity", "method": {"name": "r²SCAN", "program": "The DFT code and BoltzTraP2 26.3.1", "known_error": "In our tests on 28 metals, its plasma frequencies missed the measured ones by 13% in the median and were mostly too high, most of all in the magnets Fe and FeSn, at 1.7 and 2.6 times the measured."}, "notes": ["BoltzTraP2 interpolated the bands from 330 irreducible k-points. The sums over the Fermi surface are at 300 K, without spin–orbit coupling. The plasma frequency is Drude's, unscreened. All electrons are taken to have one mean free path λ, which isn't calculated. Correlations that make electrons heavier are left out."], "structure": {"cell": {"a": 3.71, "c": 7.26}, "sites": [["Cu", "2a", 0, 0, 0], ["Cu", "2c", 0, 0.5, 0.25], ["Pd", "2b", 0, 0, 0.5], ["Si", "2d", 0, 0.5, 0.75]], "relaxed_in": "r²SCAN", "starting_structure": "a calculated one from the Alexandria database"}, "values": {"plasma_frequency_eV": 7.38, "rms_fermi_velocity_1e5_m_per_s": 8.47, "resistivity_times_mean_free_path_1e-16_ohm_m2": 7.76, "lowest_plasma_frequency_eV": 7.18, "highest_plasma_frequency_eV": 7.76, "resistivity_times_mean_free_path_along_best_axis_1e-16_ohm_m2": 7.28, "resistivity_times_mean_free_path_along_worst_axis_1e-16_ohm_m2": 8.03}, "ground_state": {"method": "r²SCAN", "program": "dft", "energy_above_hull_meV_per_atom": 100, "magnetic_order": "none"}, "notes_on_the_results": {"notes": ["The plasma frequency is 7.18 eV in the ab plane and 7.76 along c, with a root mean square of 7.38. On their own k-mesh, these sums have 0.36 states per eV and atom at the Fermi level.", "The resistivity times λ is 8.03 × 10⁻¹⁶ Ω m² in the ab plane and 7.28 along c, with a harmonic mean of 7.76."]}, "run_times": {"this_property": ["r²SCAN single point with band energies, 3 runs (4 atoms, 864 k-points): from 18 s (bands at 153 k-points) to 24 s (bands at 330 k-points) on 4 vCPUs (Intel Xeon), summing to 65 s.", "BoltzTraP2, band interpolation and Boltzmann transport, 2 runs (4 atoms, 3 bands): 6 s (330 irreducible k-points) and 7 s (153 irreducible k-points) on 4 vCPUs (AMD EPYC).", "Together these used 5.2 vCPU-minutes."]}}